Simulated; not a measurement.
{"film": "amorphous In–Zn oxide (In:Zn = 1:3)", "defect": "an oxygen vacancy", "method": "Plane-wave PAW DFT in VASP 6.6.1, with the potentials In_d, Ga_d_GW, Zn, O and H, at 450 eV, in a periodic amorphous cell of about 72 metal atoms, made self-consistent at the one k-point (¼, ¼, ¼). Each run begins with a rough one in PBEsol, which in a charged cell gives a BRMIX warning, as it starts from neutral atoms. Every run is a single point at a structure that r²SCAN relaxed in our DFT code, in a cell that a learned potential had quenched. A defect's structure is a minimum from a search about one site. It needn't be the lowest there, nor its charge the stable one. The cell has one defect for about 100 O, and a uniform background cancels any charge. Its O are matched to the perfect film's by the least movement, which also names any vacant site, and a distance from the defect is from the nearest of that site and its H. r²SCAN and LAK are meta-GGAs, and HSE06 is a screened hybrid. A shift is a core electron's binding energy, as XPS sees it, less its element's mean in the perfect cell. An initial-state shift has no hole, and is that of the depth of r²SCAN's 1s level, for the metals too. A shift with the hole comes from the cost in total energy of taking an electron from one atom's O 1s, In 3d, Ga 2p or Zn 2p shell and out of the cell, while the valence electrons relax, without spin, and the atoms and the other core electrons are held. That cost less the 1s level's depth is set against its mean over eight O, or two atoms of that metal, drawn at random from the perfect cell, and the difference is added to the initial-state shift. A defect's cell is aligned with the perfect one on the levels of the half of the atoms that lie furthest from the defect. The atoms described are any hydroxyl's O, the nearest metal to any H on metal and, where electrons are trapped, the nearby metal or pair of metals whose spheres gain most s electrons in r²SCAN. Beside an H, those must also match the metals that hold the electrons in our DFT code. If that leaves no O or no metal, the most changed one is added, which is that within 4 Å whose 1s level the defect moves most, up or down. In, Ga and Zn count as bonded to O within 2.65, 2.35 and 2.5 Å, and to H within 2.45, 2.2 and 2.25, and H to O within 1.3. Sites with no such form, which can be most of them, give no value. Two sites that lead to one form count once, and a quantity is over those that have it in all its methods.", "film's_making": "The film is modelled by 7 cubic, periodic and stoichiometric cells of 153 atoms, with no surface and no hydrogen of their own. A learned potential cooled each from a melt, at 30 K/ps from 1,900 to 700 K, at no pressure. Most compositions were cooled more slowly, but those like this one then tend to crystallise. 3 more of this film's cells were dropped for beginning to crystallise. r²SCAN relaxed the cells to zero pressure, though a cube keeps a shear stress of about 1 GPa, and aged them: it put a vacancy (neutral, and +2) or a proton at each O, or a hydride beside each metal atom, relaxed, undid that and relaxed again, and kept any form that was over 0.04 eV lower with no O–O or metal–metal bond. A wider search can still find lower ones. A sputtered or ALD film isn't made so, and its structure may differ.", "known_errors": "An initial-state shift can have the wrong sign beside a defect: in our first 450 or so defects, r²SCAN's hole added 0.4 to 1.0 eV at a hydroxyl, and took 0.3 to 1.0 eV from a metal with trapped electrons, 0.2 ± 0.1 from a hydride's metal and 0.1 ± 0.2 from an O beside a vacancy. Beside a charged defect that was alone, with no free carriers, the shifts would be roughly 0.2 eV higher for each positive charge and lower for each negative one, which can be 100% of them, and that isn't added. The few drawn atoms leave the zero of the shifts with a hole unsure by about 0.04 eV, or 8% of a shift of 0.5 eV. In five defects' cells, a cutoff of 600 eV or four k-points moved r²SCAN's shifts by at most 0.01 eV, or 2% of their mean size. Between gases, such shifts were within about 5% of those of PySCF with all electrons, though each metal had only two or three gases. No larger cell was tried, and no second code has repeated a film.", "lab_check": "Against hydroxyls' measured O 1s shifts in eight crystalline hydroxides and oxyhydroxides, r²SCAN's were 14% (0.16 eV) off on average, mostly too small, which passes our bar of 25%. LAK's and HSE06's were 12% off. In amorphous InGaZnO₄, ZnGa₂O₄ and ZnAl₂O₄, seven separations of O 1s from a metal's line, less the same in that metal's own oxide, were 92% (0.23 eV) off in r²SCAN, which misses that bar, though the sources themselves scatter by 0.1 to 0.3 eV. The shifts of metal–metal bonds in GaSe and InSe had the right sign and were 33% too small, but are too few for a test. No shift at a vacancy or a hydride was checked.", "summary_of": "XPS shifts", "density_g/cm³": 6.03, "cells": 7, "the In 3d shift of a metal with a share of the trapped electrons at charge 0, with the hole, in eV": {"values": 22, "how_many_of_those_are_of_a_form_that": {"is shallow in r²SCAN, and may ionise in a larger cell": 15, "leaves a lasting rearrangement of the film": 5}, "mean": {"r²SCAN": -0.37, "LAK": -0.4, "HSE06": -0.46}, "standard_deviation": {"r²SCAN": 0.22, "LAK": 0.23, "HSE06": 0.25}, "least": {"r²SCAN": -0.82, "LAK": -0.88, "HSE06": -0.96}, "most": {"r²SCAN": 0.08, "LAK": 0.09, "HSE06": 0.03}, "mean_by_the_atom's_neighbours,_or_for_a_hydroxyl's_H_by_its_O's": {"3 O (3 values)": {"r²SCAN": -0.48, "HSE06": -0.55}, "4 O (14 values)": {"r²SCAN": -0.36, "LAK": -0.39, "HSE06": -0.45}, "5 O (5 values)": {"r²SCAN": -0.31, "LAK": -0.34, "HSE06": -0.41}}}, "the O 1s shift of the most changed O within 4 Å at charge +2, with the hole, in eV": {"values": 34, "how_many_of_those_are_of_a_form_that": {"leaves a lasting rearrangement of the film": 11, "lies over another that a wider search found at its site": 8}, "mean": {"r²SCAN": 0.33, "HSE06": 0.36}, "standard_deviation": {"r²SCAN": 0.37, "LAK": 0.38, "HSE06": 0.39}, "least": {"r²SCAN": -0.57, "LAK": -0.59, "HSE06": -0.62}, "most": {"r²SCAN": 1.16, "LAK": 1.2, "HSE06": 1.23}, "mean_by_the_atom's_neighbours,_or_for_a_hydroxyl's_H_by_its_O's": {"In2Zn2 (8 values)": {"r²SCAN": 0.29}, "InZn3 (14 values)": {"r²SCAN": 0.45, "LAK": 0.46, "HSE06": 0.47}, "Zn4 (8 values)": {"r²SCAN": 0.41, "LAK": 0.42, "HSE06": 0.42}}}, "the O 1s shift of the most changed O within 4 Å at charge 0, with the hole, in eV": {"values": 27, "how_many_of_those_are_of_a_form_that": {"is shallow in r²SCAN, and may ionise in a larger cell": 15, "relaxes to another structure in HSE06": 1, "leaves a lasting rearrangement of the film": 7}, "mean": {"r²SCAN": -0.03, "LAK": -0.05, "HSE06": -0.05}, "standard_deviation": {"r²SCAN": 0.34, "LAK": 0.34, "HSE06": 0.36}, "least": {"r²SCAN": -0.82, "LAK": -0.85, "HSE06": -0.89}, "most": {"r²SCAN": 0.8}, "mean_by_the_atom's_neighbours,_or_for_a_hydroxyl's_H_by_its_O's": {"In2Zn2 (3 values)": {"r²SCAN": -0.19, "LAK": -0.22, "HSE06": -0.21}, "In3Zn (4 values)": {"r²SCAN": -0.3, "LAK": -0.3, "HSE06": -0.31}, "InZn3 (11 values)": {"r²SCAN": 0.09, "LAK": 0.06, "HSE06": 0.07}, "Zn4 (7 values)": {"r²SCAN": 0.07, "LAK": 0.04, "HSE06": 0.03}}}, "the Zn 2p shift of a metal with a share of the trapped electrons at charge 0, with the hole, in eV": {"values": 14, "how_many_of_those_are_of_a_form_that": {"relaxes to another structure in HSE06": 2, "leaves a lasting rearrangement of the film": 3, "is shallow in r²SCAN, and may ionise in a larger cell": 4}, "mean": {"r²SCAN": 0.09, "LAK": 0.04, "HSE06": 0.04}, "standard_deviation": {"r²SCAN": 0.2, "LAK": 0.23, "HSE06": 0.22}}, "the Zn 2p shift of the most changed metal within 4 Å at charge +2, with the hole, in eV": {"values": 31, "how_many_of_those_are_of_a_form_that": {"leaves a lasting rearrangement of the film": 9, "lies over another that a wider search found at its site": 8}, "mean": {"r²SCAN": 0.5, "LAK": 0.49, "HSE06": 0.55}, "standard_deviation": {"r²SCAN": 0.26, "LAK": 0.26, "HSE06": 0.29}, "least": {"r²SCAN": 0.01, "LAK": -0.04, "HSE06": 0.03}, "most": {"r²SCAN": 0.94, "LAK": 0.9, "HSE06": 1.02}, "mean_by_the_atom's_neighbours,_or_for_a_hydroxyl's_H_by_its_O's": {"3 O (18 values)": {"r²SCAN": 0.65, "LAK": 0.63, "HSE06": 0.72}, "4 O (13 values)": {"r²SCAN": 0.3, "LAK": 0.3}}}, "the change from the perfect film in the mean initial-state shift of the O within 4 Å of the defect at charge +2, in eV": {"values": 34, "how_many_of_those_are_of_a_form_that": {"leaves a lasting rearrangement of the film": 11, "lies over another that a wider search found at its site": 8}, "mean": {"r²SCAN": 0.17}, "standard_deviation": {"r²SCAN": 0.1}, "least": {"r²SCAN": -0.05}, "most": {"r²SCAN": 0.33}}, "the change from the perfect film in the mean initial-state shift of the O within 4 Å of the defect at charge 0, in eV": {"values": 27, "how_many_of_those_are_of_a_form_that": {"is shallow in r²SCAN, and may ionise in a larger cell": 15, "relaxes to another structure in HSE06": 1, "leaves a lasting rearrangement of the film": 7}, "mean": {"r²SCAN": 0.03}, "standard_deviation": {"r²SCAN": 0.06}, "least": {"r²SCAN": -0.13}}, "the change from the perfect film in the number of the cell's O with an initial-state shift of over +0.8 eV at charge +2": {"values": 34, "how_many_of_those_are_of_a_form_that": {"leaves a lasting rearrangement of the film": 11, "lies over another that a wider search found at its site": 8}, "standard_deviation": {"r²SCAN": 0.89}, "least": {"r²SCAN": -1.0}, "most": {"r²SCAN": 3.0}}, "the change from the perfect film in the number of the cell's O with an initial-state shift of over +0.8 eV at charge 0": {"values": 27, "how_many_of_those_are_of_a_form_that": {"is shallow in r²SCAN, and may ionise in a larger cell": 15, "relaxes to another structure in HSE06": 1, "leaves a lasting rearrangement of the film": 7}, "standard_deviation": {"r²SCAN": 0.46}, "least": {"r²SCAN": -1.0}, "most": {"r²SCAN": 1.0}}}